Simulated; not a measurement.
{"formula": "Pt2Cu5Al", "space_group": "Pbam", "property": "relaxed structure and formation energy", "method": {"name": "r²SCAN", "program": "our DFT code", "known_error": "On alloys and other crystals with few anions or none in our tests, it missed measured formation enthalpies by 0.05 eV per atom and volumes by 1.5% on average. Its competing phases and elements may have used any of our builds. Put on one zero, their energies agreed within 0.13 meV per atom in nine of ten, but about one magnetic run in fifty ended in another state."}, "notes": ["A learned potential took the relaxation's first steps, and DFT finished it. No distortion of lower symmetry was looked for, except any that an order of spins or orbitals brings, so the crystal may be unstable against one.", "The values with spin–orbit coupling rest on a further run, with no atom moved. All the others leave it out. In our tests on six compounds, our DFT code and VASP differed by 0.01 eV per atom on average in the coupling's effect on the formation energy.", "The hull is built from a list of measured and predicted phases of these elements, in the same method. Most of those were relaxed by a learned potential and then loosely by DFT, which in a few left the potential's cell as it was.", "In our tests the cohesive energies of 22 transition metals missed by 0.4 eV per atom on average, and a compound carries its elements' errors in proportion.", "The states at the Fermi level are averaged over about 0.1 eV.", "A label such as Cu1 counts that element's sites, in the structure's order.", "The formation energy is relative to fcc Pt, fcc Cu and fcc Al.", "Our list of phases has no other structure of this formula, so none was compared."], "structure": {"cell": {"a": 5.261, "b": 10.501, "c": 3.682}, "sites": [["Pt", "4g", 0.2294, 0.3807, 0], ["Cu", "2b", 0, 0, 0.5], ["Cu", "4g", 0.2277, 0.131, 0], ["Cu", "4h", 0.0204, 0.7507, 0.5], ["Al", "2d", 0, 0.5, 0.5]], "relaxed_in": "r²SCAN", "before_relaxation": {"source": "a calculated one from the Alexandria database", "space_group": "Pbam", "cell": {"a": 5.319, "b": 10.609, "c": 3.726}, "sites": [["Pt", "4g", 0.2281, 0.3811, 0], ["Cu", "2b", 0, 0, 0.5], ["Cu", "4g", 0.227, 0.1309, 0], ["Cu", "4h", 0.0215, 0.7507, 0.5], ["Al", "2d", 0, 0.5, 0.5]]}}, "values": {"formation_energy_eV_per_atom": -0.37, "energy_above_hull_meV_per_atom": 9, "cohesive_energy_eV_per_atom": 4.67, "band_gap_eV": 0.0, "states_at_fermi_level_per_eV_per_atom": 0.24, "unenhanced_sommerfeld_coefficient_mJ_per_K2_per_mol_of_atoms": 0.56, "density_g_per_cm3": 12.0, "volume_Å3_per_atom": 12.71, "magnetic_order": "none", "formation_energy_with_spin_orbit_eV_per_atom": -0.357, "band_gap_with_spin_orbit_eV": 0.0, "states_at_fermi_level_with_spin_orbit_per_eV_per_atom": 0.24, "dimensions_of_bonding": 3, "is_polar": false, "nearest_neighbours_Å": {"Pt–Al": 2.53, "Cu–Cu": 2.58}, "neighbours": {"Pt": "2 Al at 2.53 Å and 10 Cu (2 at 2.62, 6 at 2.64 and 2 at 2.65 Å) [cuboctahedron]", "Cu1": "6 Cu (4 at 2.59 and 2 at 2.62 Å), 2 Al at 2.63 Å and 4 Pt at 2.64 Å [cuboctahedron]", "Cu2": "6 Cu (2 at 2.58 and 4 at 2.59 Å), 4 Pt (2 at 2.62 and 2 at 2.64 Å) and 2 Al at 2.71 Å [cuboctahedron]", "Cu3": "7 Cu at 2.58 to 2.63 Å, 1 Al at 2.64 Å and 4 Pt (2 at 2.64 and 2 at 2.65 Å) [cuboctahedron]", "Al": "4 Pt at 2.53 Å and 8 Cu (2 at 2.63, 2 at 2.64 and 4 at 2.71 Å) [cuboctahedron]"}, "shortest_distances_of_other_pairs_Å": {"Pt–Pt": 3.48, "Al–Al": 3.68}, "lowest_mixture_of_other_formulas": [{"formula": "Pt2CuAl", "space_group": "I4/mmm", "share_of_atoms": 0.5, "formation_energy_eV_per_atom": -0.758, "structure_is_from": "Alexandria"}, {"formula": "Cu", "share_of_atoms": 0.5}], "energy_above_that_mixture_meV_per_atom": 9}, "notes_on_the_results": {"notes": ["The relaxed crystal is itself among the listed phases, one from Alexandria.", "No lower state came from starting with parallel spins.", "Its electrons could fill whole bands, but these overlap the next by at least 1.70 eV."]}, "run_times": {"relaxation_and_ground_state": ["The learned potential PET-MAD, first guess at the structure, which DFT may not use (16 atoms): 14 s on 4 vCPUs (Intel Xeon).", "Our DFT code, r²SCAN single point, 5 runs (16 atoms): from 21 s to 47 s (both of those: 180 k-points, spin-polarised, light settings) on 4 vCPUs (Intel Xeon), summing to 2.5 min.", "Our DFT code, r²SCAN relaxation (16 atoms, 180 k-points, 5 steps): 36 s on 4 vCPUs (Intel Xeon 6975P-C).", "Our DFT code, r²SCAN single point with band energies (16 atoms, 216 k-points, bands at 203 k-points): 71 s on 4 vCPUs (Intel Xeon 6975P-C).", "Our DFT code, r²SCAN single point with density of states (16 atoms, 96 k-points, 768-point k-mesh for the density of states): 56 s on 4 vCPUs (Intel Xeon).", "Our DFT code, r²SCAN+SOC single point with density of states (16 atoms, 96 k-points, 768-point k-mesh for the density of states): 68 s on 16 vCPUs (Intel Xeon).", "Together these used 40 vCPU-minutes."]}}